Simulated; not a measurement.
{"material": "amorphous As₂₄Se₃₉Te₃₇", "family": "selector and phase-change alloys", "design": {"base": "Se", "second": "As", "second_percent": 24, "third": "Te", "third_percent": 37, "fourth": null, "fourth_percent": 0}, "nominal_atomic_percent": {"As": 24.0, "Se": 39.0, "Te": 37.0}, "method": "One cell of this glass, which learned potentials quenched from the melt and DFT then relaxed. One cell's values scatter about the glass's. The melts were cooled under a load, which was chosen to bring six trial glasses near their measured densities. So fast a quench leaves more disorder than a real glass has, and the composition may really crystallise or unmix. VASP then calculated the cells in r²SCAN+rVV10 at one k-point, without spin. A cell counts as relaxed if no force is over 0.15 eV/Å. A learned potential proposes how the ions follow a strain or a field, and directions in which it slides are pinned. That can leave one cell's modulus a fifth too high. The moduli are Voigt's averages, an upper bound. Neighbours are counted within 0.4 Å of the sum of their covalent radii but not across four-membered rings, and their means are over the atoms. The mean bond length averages each kind of bond's median. The formation energy is from the elements' crystals and molecules, whose runs had their own cutoff and k-meshes, with no correction. The electrons' responses are plain r²SCAN's. The spectrum is of independent electrons on a finer mesh, with the empty bands raised by HSE06's shift. Tauc's line is fitted where α is 100,000 to 400,000 per cm. The index is at 1550 nm, from that spectrum alone. The index leaves out the defects' absorption, below the Tauc gap or under 0.25 eV in r²SCAN. A nearly gapless cell's index can be a fifth from the others'.", "check_against_measurements": {"summary": "Against measurements on chalcogenide films and glasses, this method's mean error, and its root-mean-square error in a change, were: density 3% low and 4% (32 cases, and 1 with no value); Young's modulus 14% low and 20% (32 cases); index 7% high and 11% (18 cases); dielectric constant κ 4% high and 24% (8 cases, and 2 with no value); Tauc gap 22% low and 29% (27 cases). Over amorphous materials of all sorts, they were 1% high and 2% for 50 bond lengths, and 1% high and 13% for 53 coordination numbers. Between like materials the Tauc gap did no better than predicting no change. There were too few cases to judge dielectric constant κ. No formation energy or thermal conductivity was compared.", "properties": {"density": {"bar": "met", "least_change_taken_as_resolved": "10%"}, "Young's modulus": {"bar": "missed, with an error in a change of 20%, against a bar of 13% and 44% for predicting no change", "least_change_taken_as_resolved": "22%"}, "refractive index": {"bar": "missed, with an error in a change of 11%, against a bar of 3.5% and 22% for predicting no change", "least_change_taken_as_resolved": "13%"}, "mean bond length": {"bar": "missed, with an error in a change of 2.7% among films, against a bar of 2% and 22% for predicting no change", "least_change_taken_as_resolved": "4%"}, "mean coordination number": {"bar": "missed, with an error in a change of 13% (15% among films), against a bar of 10% and 69% for predicting no change", "least_change_taken_as_resolved": "17%"}}, "failed": {"Tauc gap, between like materials": "an error in a change of 29%, against a bar of 9% and 24% for predicting no change"}}, "atoms_in_the_cell": {"As": 24, "Se": 39, "Te": 37}, "density_g_per_cm3": 5.049, "youngs_modulus_gpa": 18.762, "mean_coordination": 2.3, "mean_bond_length_angstrom": 2.565, "formation_energy_ev_per_atom": 0.039, "static_dielectric_constant": 21.368, "refractive_index": 3.627, "tauc_gap_ev": 1.056, "bulk_modulus_gpa": 15.396, "shear_modulus_gpa": 7.234, "electronic_dielectric_constant": 13.586, "hse06_gap_between_levels_at_gamma_ev": 0.864, "failures": [], "structure_from_the_learned_potential": {"cubic_cell_side_angstrom": 14.676, "positions_angstrom": {"As": [[4.13, 12.382, 13.761], [8.914, 13.404, 13.354], [6.177, 14.629, 5.8], [11.409, 8.627, 12.344], [2.235, 5.225, 3.516], [12.397, 7.311, 3.708], [5.248, 10.874, 5.554], [9.646, 13.351, 9.368], [13.115, 1.299, 1.189], [12.917, 13.333, 4.195], [10.16, 5.37, 5.066], [5.291, 2.362, 8.59], [13.565, 12.244, 7.443], [1.748, 0.954, 0.91], [0.26, 5.252, 0.188], [8.727, 6.422, 13.452], [7.431, 3.28, 5.227], [4.106, 4.689, 5.873], [12.604, 12.773, 10.967], [4.907, 2.039, 12.117], [8.029, 9.962, 13.0], [13.407, 9.048, 9.172], [5.243, 11.593, 10.628], [10.41, 6.618, 8.464]], "Se": [[7.55, 8.194, 14.606], [4.478, 3.961, 13.549], [11.028, 2.234, 0.462], [0.491, 3.658, 3.953], [2.44, 4.96, 1.188], [2.759, 1.898, 10.875], [5.742, 4.537, 7.693], [2.969, 6.649, 6.636], [0.058, 3.096, 13.595], [6.922, 11.847, 6.936], [3.86, 0.75, 14.568], [10.146, 6.76, 3.09], [8.719, 7.342, 10.049], [12.465, 5.854, 5.61], [10.955, 11.371, 9.854], [3.36, 11.36, 9.066], [14.421, 14.038, 6.085], [4.544, 10.252, 12.533], [11.422, 8.742, 7.828], [2.087, 14.005, 2.676], [12.8, 0.986, 3.57], [8.405, 4.593, 0.385], [3.342, 6.274, 10.558], [1.652, 11.98, 13.891], [3.247, 13.701, 8.627], [7.092, 0.876, 7.807], [8.933, 6.793, 6.582], [6.428, 3.126, 10.559], [10.352, 10.391, 13.598], [0.544, 8.601, 7.656], [5.682, 12.277, 3.584], [5.471, 2.039, 4.649], [11.571, 0.073, 9.922], [7.994, 13.63, 11.141], [7.336, 11.815, 14.385], [14.569, 12.649, 9.615], [6.957, 5.369, 4.039], [4.115, 8.374, 9.808], [4.398, 13.589, 11.701]], "Te": [[13.645, 9.83, 13.024], [0.83, 7.912, 12.08], [1.166, 3.801, 11.387], [8.535, 14.576, 3.368], [10.631, 12.657, 2.019], [9.288, 2.494, 3.446], [11.575, 2.718, 7.158], [3.836, 11.095, 2.266], [2.542, 8.883, 0.019], [3.596, 13.854, 6.137], [13.408, 4.459, 2.197], [6.732, 8.892, 4.516], [13.734, 2.777, 8.92], [0.792, 4.766, 7.944], [0.684, 14.314, 13.444], [2.278, 2.856, 6.544], [12.29, 10.354, 2.044], [10.462, 13.711, 6.205], [7.7, 9.392, 8.791], [11.274, 1.239, 12.707], [0.907, 10.863, 6.475], [0.155, 12.246, 2.51], [1.28, 7.641, 4.032], [4.938, 8.488, 2.415], [6.305, 0.247, 1.555], [10.726, 3.821, 11.422], [13.642, 6.685, 10.27], [12.056, 9.876, 4.794], [12.641, 13.564, 0.032], [9.358, 11.289, 5.635], [11.273, 6.705, 14.163], [6.217, 4.77, 1.643], [5.074, 6.185, 12.508], [0.316, 8.192, 1.5], [7.706, 1.009, 14.052], [9.531, 3.009, 9.133], [5.437, 8.082, 7.591]]}}, "structure_relaxed_by_dft": {"cubic_cell_side_angstrom": 14.67, "positions_angstrom": {"As": [[4.406, 11.854, 13.992], [8.864, 13.423, 13.381], [6.139, 14.485, 5.773], [11.494, 8.75, 12.244], [2.396, 5.131, 3.422], [12.229, 7.462, 3.618], [5.14, 10.785, 5.572], [9.555, 12.933, 9.41], [13.236, 1.794, 1.246], [12.861, 13.578, 4.12], [10.052, 5.386, 4.987], [5.222, 1.989, 8.596], [13.549, 12.455, 7.41], [1.793, 1.083, 1.127], [0.254, 5.064, 0.018], [8.892, 6.517, 13.554], [7.303, 3.235, 5.301], [4.06, 4.518, 6.043], [12.594, 13.037, 10.938], [4.693, 2.047, 12.317], [8.127, 9.947, 13.155], [13.418, 9.176, 8.755], [5.093, 11.516, 10.638], [10.526, 6.725, 8.393]], "Se": [[7.771, 8.204, 0.166], [4.837, 4.311, 13.247], [10.919, 1.894, 0.565], [0.675, 3.558, 4.045], [2.462, 4.873, 1.041], [2.761, 2.012, 10.713], [5.42, 4.321, 8.102], [2.864, 6.526, 6.584], [0.104, 2.79, 13.561], [6.858, 11.783, 6.929], [4.021, 1.995, 1.086], [9.953, 6.947, 3.129], [8.92, 7.476, 10.107], [12.36, 5.916, 5.479], [11.241, 11.293, 9.953], [2.904, 11.523, 9.586], [14.223, 14.347, 6.069], [4.805, 9.956, 12.464], [11.281, 8.897, 7.584], [2.265, 14.068, 2.75], [12.874, 1.26, 3.628], [8.667, 4.642, 0.443], [3.45, 6.326, 10.634], [1.902, 11.819, 13.977], [3.348, 13.755, 8.919], [7.183, 0.816, 7.692], [8.788, 6.508, 6.728], [6.44, 2.0, 10.69], [10.459, 10.462, 13.603], [0.436, 8.756, 7.104], [5.531, 12.165, 3.595], [5.441, 1.934, 4.618], [11.175, 0.044, 9.799], [7.933, 13.018, 11.173], [7.526, 11.767, 14.649], [14.518, 13.11, 9.525], [6.837, 5.317, 4.039], [3.686, 8.454, 9.723], [4.763, 13.392, 12.194]], "Te": [[13.728, 10.029, 12.79], [0.795, 7.965, 12.034], [1.027, 3.717, 11.292], [8.528, 14.525, 3.383], [11.021, 12.869, 1.688], [9.252, 2.444, 3.657], [11.285, 2.945, 7.206], [3.598, 10.831, 2.615], [2.527, 8.708, 14.445], [3.6, 13.784, 6.38], [13.468, 4.438, 2.128], [6.546, 8.65, 4.67], [13.508, 2.918, 8.851], [0.668, 4.945, 7.926], [1.493, 14.352, 13.493], [2.032, 2.851, 6.564], [12.426, 10.447, 1.924], [9.95, 13.736, 5.69], [7.623, 9.354, 8.919], [10.987, 1.188, 12.74], [0.912, 11.191, 6.329], [0.205, 12.39, 2.442], [1.254, 7.477, 3.845], [4.976, 8.441, 2.327], [5.508, 14.551, 1.018], [10.86, 3.83, 11.548], [13.538, 6.875, 9.967], [11.998, 9.954, 4.674], [13.462, 13.606, 0.2], [9.075, 11.129, 5.516], [11.492, 6.812, 14.091], [6.404, 4.791, 1.555], [5.836, 5.856, 11.546], [0.31, 7.95, 1.289], [7.55, 0.978, 14.101], [9.411, 3.596, 9.303], [5.339, 8.096, 7.765]]}}, "run_times": ["melt and quench on a learned NEP in LAMMPS, and an anneal on PET-MAD-S 1.6, 6 runs (100 atoms): 795 to 1,303 s each on 4 vCPUs (AMD EPYC).", "r²SCAN+rVV10 relaxation in VASP, 6 runs (100 atoms): 1,507 to 2,677 s each on 16 vCPUs (AMD EPYC, Intel Xeon).", "r²SCAN response to a field in VASP, 4 runs (100 atoms): 2,767 to 6,241 s each on 16 vCPUs (AMD EPYC, Intel Xeon).", "r²SCAN+rVV10 elastic constants in VASP, 5 runs (100 atoms): 811 to 1,173 s each on 16 vCPUs (AMD EPYC).", "HSE06 levels in VASP, 4 runs (100 atoms): 128 to 252 s each on 16 vCPUs (AMD EPYC).", "r²SCAN optical spectrum in VASP, 4 runs (100 atoms): 564 to 1,049 s each on 16 vCPUs (AMD EPYC).", "r²SCAN+rVV10 force constants in VASP, 3 runs (100 atoms): 536 to 718 s each on 16 vCPUs (AMD EPYC, Intel Xeon).", "r²SCAN+rVV10 elastic constants in VASP, with no result: 1,368 s on 16 vCPUs (AMD EPYC)."]}